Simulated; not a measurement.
{"formula": "Ba2GaGe3", "space_group": "Fmmm", "property": "orbital make-up of the electronic states", "method": {"name": "r²SCAN, with Löwdin's projections of the states", "program": "our DFT code", "known_error": "In our tests on 61 crystals, our DFT code and VASP agreed within 0.05 eV on a centre and 1 point on a share nine times in ten, but another choice of orbitals often changes a share by 10 to 60% of itself, and typically moves a centre by 0.1 eV, or by 0.3 for an early metal's d and 0.7 for a metal's p."}, "notes": ["Our DFT code projects the states on free atoms' orbitals, made orthogonal by Löwdin's method, and our own script averages over energy, so counts and shares are approximate.", "A shell's centre is the mean energy of the middle 80% of its filled states, over all its element's atoms, and its marks are the means around their 10% and 90% points. Its count includes its share of the bonds, so a formally empty shell has one too.", "Energies are from the Fermi level, and states are counted down to −17 eV. A shell may have gaps between its marks, so its centre is a mean and needn't be a level. Weight in a distant band can pull a mark far out, and the centre too.", "Densities of states are of both spins, and are converged to about 5%, except beside narrow peaks and in dips. Those at the Fermi level are averaged over about 0.1 eV, so beside a steep edge they take in its tail.", "The rest of the states lies in shells that aren't named, such as most elements' outer s, or in no orbital, as between the atoms. Most metals' empty p shells aren't projected on, so their neighbours' counts and shares take in part of that weight.", "The empty d shell of Ba is projected on for the shares, and not for the counts.", "The d shell of Ba is wide enough to take in part of the neighbours' states, so its weight at the Fermi level can be too high.", "These states are calculated without spin–orbit coupling, which would split Ba 5p."], "values": {"filled_shells": {"Ba 5p": {"electrons_per_atom": 6.0, "centre_eV": -13.8, "lower_mark_eV": -14.1, "upper_mark_eV": -13.1}, "Ga 4s": {"electrons_per_atom": 1.2, "centre_eV": -7.07, "lower_mark_eV": -10.4, "upper_mark_eV": -3.0}, "Ga 4p": {"electrons_per_atom": 2.5, "centre_eV": -3.39, "lower_mark_eV": -10.1, "upper_mark_eV": -0.5}, "Ge 4s": {"electrons_per_atom": 1.4, "centre_eV": -8.77, "lower_mark_eV": -10.9, "upper_mark_eV": -3.9}, "Ge 4p": {"electrons_per_atom": 3.2, "centre_eV": -2.92, "lower_mark_eV": -8.1, "upper_mark_eV": -0.7}}, "states_at_the_fermi_level_per_eV_per_atom": 0.53, "mean_states_per_eV_per_atom_in_ranges_from_the_fermi_level": {"−1.5 to 0 eV": 0.41, "−0.3 to 0 eV": 0.52, "0 to 0.3 eV": 0.51, "0 to 1.5 eV": 0.48}, "shares_at_the_fermi_level_percent": {"Ba 5d": 34, "Ge 4p": 34, "Ga 4p": 12, "Ge 4s": 12, "Ga 4s": 4, "the rest": 4}, "states_at_the_fermi_level_per_eV_per_atom_of_its_element": {"Ba 5d": 0.54, "Ga 4s": 0.12, "Ga 4p": 0.39, "Ge 4s": 0.13, "Ge 4p": 0.35}}, "structure": {"cell": {"a": 8.844, "b": 10.026, "c": 15.101}, "sites": [["Ba", "8f", 0.25, 0.25, 0.25], ["Ba", "8h", 0, 0.2426, 0], ["Ga", "8i", 0, 0, 0.3346], ["Ge", "8i", 0, 0, 0.1682], ["Ge", "16n", 0.2442, 0, 0.4158]], "relaxed_in": "r²SCAN", "starting_structure": "a calculated one from the Alexandria database"}, "ground_state": {"method": "r²SCAN", "program": "our DFT code", "energy_above_hull_meV_per_atom": 62, "magnetic_order": "none"}, "notes_on_the_results": {"notes": ["Within 1.5 eV of the Fermi level the density of states, per eV and atom and averaged over about 0.1 eV, is highest (0.54) at +1.20 eV. Within 1.5 eV of the Fermi level it is lowest (0.23) at −1.20 eV."]}, "run_times": {"this_property": ["Our DFT code, r²SCAN single point with density of states, 2 runs (12 atoms, 6×6×6 k-mesh, 11×11×11 k-mesh for the density of states): 38 to 47 s each on 16 vCPUs (AMD EPYC).", "Of these, the runs added for the analysis of the shells (methods run: r²SCAN) used 10 vCPU-minutes.", "Of these, the runs added for the analysis of the Fermi level (methods run: r²SCAN) used 13 vCPU-minutes.", "A calculation may also rest on runs that weren't added for it."]}}